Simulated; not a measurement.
{"formula": "Cu2O(SeO3)", "space_group": "P2_1/c", "property": "Raman spectrum", "method": {"name": "harmonic modes at Γ, from force constants by displacements in r²SCAN", "program": "The DFT code, with our own scripts for the modes and their symmetries", "known_error": "In our tests on 11 magnets with a gap, ten of them with a U, half of 62 measured Raman lines were met within 1.2%, and nine in ten within 3.8%."}, "notes": ["Only a few kinds of bond are examined in naming a mode's motion, so it may also stretch others.", "Scattering by magnons is left out.", "The remaining notes are on the crystal's structure and ground state.", "r²SCAN can choose the wrong magnetic order, or give one to a crystal that really has none."], "caution": "The crystal's structure or ground state is in some doubt; see the notes after the results.", "structure": {"cell": {"a": 6.98, "b": 5.97, "c": 10.757, "beta": 128.04}, "sites": [["Cu", "2a", 0, 0, 0], ["Cu", "2b", 0.5, 0, 0], ["Cu", "4e", 0.0063, 0.2039, 0.2582], ["Se", "4e", 0.3334, 0.5769, 0.0972], ["O", "4e", 0.0884, 0.5626, 0.8974], ["O", "4e", 0.1526, 0.0331, 0.8996], ["O", "4e", 0.2357, 0.7162, 0.6551], ["O", "4e", 0.4534, 0.2142, 0.4022]], "relaxed_in": "r²SCAN", "starting_structure": "a calculated one from the Materials Project"}, "values": {"lines_allowed_by_symmetry": 36, "strongest_line_cm-1": null, "strongest_line_percent_of_area": null, "strongest_line_efficiency_1e-9_per_cm_per_sr": null, "total_efficiency_1e-9_per_cm_per_sr": null, "lines": [{"frequency_cm-1": 75, "symmetry": "Bg", "kinetic_energy_and_motion": "Se 51%, O 27%, Cu 22%; shifts SeO₃ groups"}, {"frequency_cm-1": 99, "symmetry": "Ag", "kinetic_energy_and_motion": "Cu 43%, O 40%, Se 17%"}, {"frequency_cm-1": 110, "symmetry": "Bg", "kinetic_energy_and_motion": "Cu 65%, O 29%"}, {"frequency_cm-1": 113, "symmetry": "Ag", "kinetic_energy_and_motion": "Cu 37%, O 33%, Se 30%"}, {"frequency_cm-1": 126, "symmetry": "Ag", "kinetic_energy_and_motion": "Cu 78%"}, {"frequency_cm-1": 131, "symmetry": "Ag", "kinetic_energy_and_motion": "O 51%, Se 35%"}, {"frequency_cm-1": 146, "symmetry": "Bg", "kinetic_energy_and_motion": "Se 50%, O 31%, Cu 19%; shifts SeO₃ groups"}, {"frequency_cm-1": 155, "symmetry": "Bg", "kinetic_energy_and_motion": "O 62%, Cu 21%, Se 17%"}, {"frequency_cm-1": 162, "symmetry": "Ag", "kinetic_energy_and_motion": "Se 60%, O 35%; shifts SeO₃ groups"}, {"frequency_cm-1": 187, "symmetry": "Bg", "kinetic_energy_and_motion": "Se 61%, O 24%, Cu 15%; shifts SeO₃ groups"}, {"frequency_cm-1": 194, "symmetry": "Ag", "kinetic_energy_and_motion": "Cu 69%, O 17%"}, {"frequency_cm-1": 233, "symmetry": "Ag", "kinetic_energy_and_motion": "Se 55%, O 26%, Cu 19%; shifts SeO₃ groups"}, {"frequency_cm-1": 235, "symmetry": "Bg", "kinetic_energy_and_motion": "Cu 62%, O 19%, Se 18%"}, {"frequency_cm-1": 287, "symmetry": "Bg", "kinetic_energy_and_motion": "Cu 47%, O 35%, Se 18%"}, {"frequency_cm-1": 309, "symmetry": "Ag", "kinetic_energy_and_motion": "O 89%; turns SeO₃ groups"}, {"frequency_cm-1": 311, "symmetry": "Bg", "kinetic_energy_and_motion": "O 89%; turns SeO₃ groups"}, {"frequency_cm-1": 324, "symmetry": "Ag", "kinetic_energy_and_motion": "O 86%; bends SeO₃ groups"}, {"frequency_cm-1": 334, "symmetry": "Bg", "kinetic_energy_and_motion": "O 83%"}, {"frequency_cm-1": 376, "symmetry": "Ag", "kinetic_energy_and_motion": "O 95%; bends SeO₃ groups"}, {"frequency_cm-1": 382, "symmetry": "Bg", "kinetic_energy_and_motion": "O 83%; stretches Cu–O"}, {"frequency_cm-1": 399, "symmetry": "Ag", "kinetic_energy_and_motion": "O 95%; stretches Cu–O"}, {"frequency_cm-1": 402, "symmetry": "Bg", "kinetic_energy_and_motion": "O 92%; bends SeO₃ groups"}, {"frequency_cm-1": 417, "symmetry": "Bg", "kinetic_energy_and_motion": "O 90%; stretches Cu–O"}, {"frequency_cm-1": 438, "symmetry": "Ag", "kinetic_energy_and_motion": "O 92%; stretches Cu–O"}, {"frequency_cm-1": 477, "symmetry": "Ag", "kinetic_energy_and_motion": "O 82%, Cu 18%; stretches Cu–O"}, {"frequency_cm-1": 481, "symmetry": "Ag", "kinetic_energy_and_motion": "O 96%; stretches Cu–O"}, {"frequency_cm-1": 491, "symmetry": "Bg", "kinetic_energy_and_motion": "O 87%; stretches Cu–O"}, {"frequency_cm-1": 500, "symmetry": "Bg", "kinetic_energy_and_motion": "O 95%; stretches Cu–O"}, {"frequency_cm-1": 546, "symmetry": "Ag", "kinetic_energy_and_motion": "O 91%; bends SeO₃ groups"}, {"frequency_cm-1": 551, "symmetry": "Bg", "kinetic_energy_and_motion": "O 93%; stretches Cu–O"}, {"frequency_cm-1": 674, "symmetry": "Bg", "kinetic_energy_and_motion": "O 88%; stretches Se–O antisymmetrically"}, {"frequency_cm-1": 676, "symmetry": "Ag", "kinetic_energy_and_motion": "O 87%; stretches Se–O antisymmetrically"}, {"frequency_cm-1": 735, "symmetry": "Ag", "kinetic_energy_and_motion": "O 84%, Se 15%; stretches Se–O antisymmetrically"}, {"frequency_cm-1": 751, "symmetry": "Bg", "kinetic_energy_and_motion": "O 84%, Se 16%; stretches Se–O antisymmetrically"}, {"frequency_cm-1": 793, "symmetry": "Ag", "kinetic_energy_and_motion": "O 91%; stretches Se–O symmetrically"}, {"frequency_cm-1": 797, "symmetry": "Bg", "kinetic_energy_and_motion": "O 90%; stretches Se–O symmetrically"}], "optical_modes_by_where_symmetry_allows_them": {"Raman": "18Ag + 18Bg", "infrared": "23Au + 22Bu"}}, "ground_state": {"method": "r²SCAN", "program": "dft", "energy_above_hull_meV_per_atom": 0, "magnetic_order": "antiferromagnetic"}, "notes_on_the_results": {"notes": ["The lines' areas aren't calculated. The DFT code gives a magnet's only in a GGA, and in PBEsol without a U this one has no gap, or almost none.", "A separate calculation of its harmonic spectrum, by frozen waves, found no imaginary mode at its own wavevectors.", "The remaining notes are on the crystal's structure and ground state.", "Without a U, the gap in r²SCAN of a compound with moments on an open d shell can be several times too narrow."]}, "run_times": {"this_property": ["r²SCAN finite-difference Γ-point phonons with their ground state (28 atoms, 72 k-points, spin-polarised): 1.9 h on 16 vCPUs (AMD EPYC).", "PBEsol single point (28 atoms, 32 k-points, spin-polarised): 23 s on 16 vCPUs (Intel Xeon).", "Together these used 31 vCPU-hours."]}}